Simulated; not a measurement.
{"formula": "CrV(PO4)2", "space_group": "P1", "property": "orbital make-up of the electronic states", "method": {"name": "r²SCAN+U (U = 1 eV on Cr and 1 eV on V), with Löwdin's projections of the states", "program": "our DFT code", "known_error": "In our tests on eleven compounds of Cr to Ni, VASP's U, which acts on other orbitals than our DFT code's, gave the d states 1 to 9 points more of the valence edge, in one made the lowest empty state another band's, and moved the d states' centre up by up to 0.4 eV and the anion's p down by up to 0.6 in the five where those were compared, while another choice of orbitals often changes a share by 10 to 60% of itself."}, "notes": ["Our DFT code projects the states on free atoms' orbitals, made orthogonal by Löwdin's method, and our own script averages over energy, so counts and shares are approximate.", "A shell's centre is the mean energy of the middle 80% of its filled states, over all its element's atoms, and its marks are the means around their 10% and 90% points. Its count includes its share of the bonds, so a formally empty shell has one too.", "What a shell has below the lowest energy that is counted, as in the 2s bands of N, O and F, is left out, so its count can be short.", "Energies are from the valence-band top, and states are counted down to −12 eV. A shell may have gaps between its marks, so its centre is a mean and needn't be a level. Weight in a distant band can pull a mark far out, and the centre too.", "The U lowers the filled states of the shell that it acts on and raises the empty ones, so these figures depend on its size.", "The shares of the highest filled and the lowest empty state are means over any states that are degenerate with them. Those within 0.3 eV can differ, since a flatter band nearby can outweigh that state.", "The rest of the states lies in shells that aren't named, such as most elements' outer s, or in no orbital, as between the atoms. Most metals' empty p shells aren't projected on, so their neighbours' counts and shares take in part of that weight.", "The remaining notes are on the crystal's structure and ground state.", "In our tests on oxides, the gap in r²SCAN with a U missed measured ones by 0.5 eV on average, and was about as often too wide as too narrow.", "r²SCAN+U can choose the wrong magnetic order, or give one to a crystal that really has none.", "With a U, an order of the d orbitals can distort a crystal far more than it really does."], "caution": "The crystal's structure or ground state is in some doubt; see the notes after the results.", "values": {"filled_shells": {"Cr 3d": {"electrons_per_atom": 4.0, "centre_eV": -3.93, "lower_mark_eV": -7.4, "upper_mark_eV": -1.5}, "V 3d": {"electrons_per_atom": 3.1, "centre_eV": -2.48, "lower_mark_eV": -7.5, "upper_mark_eV": -0.1}, "P 3p": {"electrons_per_atom": 1.0, "centre_eV": -6.98, "lower_mark_eV": -8.4, "upper_mark_eV": -3.9}, "O 2p": {"electrons_per_atom": 5.0, "centre_eV": -4.79, "lower_mark_eV": -8.4, "upper_mark_eV": -2.2}}, "shares_within_0.3_eV_of_the_valence_band_top_percent": {"V 3d": 72, "O 2p": 23, "Cr 3d": 1, "P 3p": 1, "the rest": 3}, "shares_within_0.3_eV_of_the_conduction_band_bottom_percent": {"Cr 3d": 69, "O 2p": 18, "V 3d": 2, "P 3p": 1, "the rest": 10}, "shares_of_the_highest_filled_state_percent": {"V 3d": 69, "O 2p": 27, "Cr 3d": 1, "P 3p": 1, "the rest": 2}, "shares_of_the_lowest_empty_state_percent": {"Cr 3d": 69, "O 2p": 16, "V 3d": 3, "P 3p": 2, "the rest": 10}, "other_spins_edge_below_the_valence_band_top_eV": 0.06, "other_spins_edge_above_the_conduction_band_bottom_eV": 0.09, "top_and_bottom_have_opposite_spins": false}, "structure": {"cell": {"a": 8.261, "b": 8.307, "c": 8.317, "alpha": 61.66, "beta": 62.05, "gamma": 62.02}, "sites": [["Cr", "1a", 0, 0, 0], ["Cr", "1a", 0.1423, 0.1399, 0.1419], ["Cr", "1a", 0.6413, 0.6408, 0.6404], ["V", "1a", 0.2851, 0.281, 0.2805], ["V", "1a", 0.4967, 0.5007, 0.5007], ["V", "1a", 0.7847, 0.7805, 0.7814], ["P", "1a", 0.0941, 0.6867, 0.3888], ["P", "1a", 0.1868, 0.5987, 0.8916], ["P", "1a", 0.39, 0.095, 0.6877], ["P", "1a", 0.5976, 0.8894, 0.185], ["P", "1a", 0.6887, 0.3889, 0.0954], ["P", "1a", 0.8908, 0.1857, 0.5975], ["O", "1a", 0.0346, 0.6383, 0.8142], ["O", "1a", 0.0457, 0.2003, 0.3919], ["O", "1a", 0.079, 0.894, 0.235], ["O", "1a", 0.1365, 0.5339, 0.3149], ["O", "1a", 0.1459, 0.7531, 0.9635], ["O", "1a", 0.2002, 0.3921, 0.0465], ["O", "1a", 0.2362, 0.0775, 0.8938], ["O", "1a", 0.2478, 0.6469, 0.4648], ["O", "1a", 0.3165, 0.1372, 0.5326], ["O", "1a", 0.3906, 0.0429, 0.2011], ["O", "1a", 0.3932, 0.5801, 0.7397], ["O", "1a", 0.4625, 0.2498, 0.6494], ["O", "1a", 0.535, 0.3132, 0.135], ["O", "1a", 0.5447, 0.8898, 0.7024], ["O", "1a", 0.5786, 0.7359, 0.3932], ["O", "1a", 0.638, 0.8139, 0.0342], ["O", "1a", 0.6493, 0.459, 0.2498], ["O", "1a", 0.7031, 0.5442, 0.8894], ["O", "1a", 0.7371, 0.392, 0.5796], ["O", "1a", 0.7522, 0.962, 0.147], ["O", "1a", 0.8156, 0.0325, 0.637], ["O", "1a", 0.8884, 0.7029, 0.5421], ["O", "1a", 0.8957, 0.235, 0.0761], ["O", "1a", 0.9644, 0.1447, 0.7517]], "relaxed_in": "r²SCAN+U (U = 1 eV on Cr and 1 eV on V)", "starting_structure": "a calculated one from the Alexandria database"}, "ground_state": {"method": "r²SCAN+U", "program": "our DFT code", "energy_above_hull_meV_per_atom": 57, "magnetic_order": "ferrimagnetic", "kind_of_order_is_decided_in_this_method": false}, "notes_on_the_results": {"notes": ["The remaining notes are on the crystal's structure and ground state.", "The crystal's structure is within 0.1 Å of space group R3.", "The crystal's relaxation began in space group R3 with 36 atoms in the primitive cell, and didn't keep that symmetry.", "The magnetic order is undecided, since the lowest states are too close to rank with confidence.", "The gap depends on the order: in r²SCAN+U and on the same k-points, another state, with opposed spins and no net moment, has a gap that is 0.05 eV wider.", "The electrons with a U may settle in several states, and this is the lowest that a search found in this cell."]}, "run_times": {"this_property": ["Our DFT code, r²SCAN+U single point with density of states (36 atoms, 5×5×5 k-mesh, 8×8×8 k-mesh for the density of states, spin-polarised): 14 min on 16 vCPUs (AMD EPYC)."]}}